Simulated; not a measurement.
{"material": "Tl(0001) on Si-ended Ti₃SiC₂(0001) (312 MAX structure)", "family": "metal films on conducting carbides and nitrides", "design": {"metal": "Tl(0001)", "substrate": "Ti3SiC2(0001):Si"}, "interface": "Tl(0001) on Si-ended Ti₃SiC₂(0001) (312 MAX structure)", "metal_structure": "hcp", "model": "A clean film on a clean face, at 0 K. It is strained to a common cell with at least six of its atoms to a layer, and never to a smaller one or a multiple of that, even where the two lattices match, so it usually meets the face at many different sites. The work of adhesion is the work to part them, or twice the metal's surface energy if that is less. The contact angle follows from it by the Young–Dupré equation.", "method": "r²SCAN+rVV10 with PAW at 450 eV, in the DFT code. The learned potential PET-MAD searched for the face's reconstruction and the film's placing, and DFT relaxed the lowest that it found, with the ceramic's lower half held and the film's outer layers rigid. There is no dipole correction. Each material's crystal and surface energy, and an insulator's band edges, were calculated once beforehand, and aren't among this design's timed runs.", "check_against_measurements": {"summary": "The work of adhesion was compared with published wetting, mostly read at second hand (Samsonov 1980, Xiao 1996, Nicholas 1998, Frage 2002, and others). Nearly all is of liquid drops, whose works were divided by 0.78, the median ratio of the liquids' measured tensions to the calculated surface energies. Only six pairs on these crystals were scored, too few for a verdict. Changes between Ag, Cu, Co and Ni on TiN were 0.89 J/m² off, against 1.68 for predicting none. The one change of substrate was 2.7 J/m² off, against a single doubtful angle for Co on ZrN, so the least change is supported only for a change of metal. On TiN and TiC, Ag, Cu, Co and Sn came out 0.5 to 1.2 J/m² too high. Pairs that reacted in the laboratory or were disputed were left out, though some are allowed here, such as Co on TiC. The angle was not scored, and the height is unchecked. Those six are all on the rock salt structure. Two that were found later, Cu on Mo₂C and Ag on Ti₂SnC, were missed by 0.1 and 0.2 J/m². The second was calculated to wet fully, so its value is just twice silver's surface energy. The other structures are unchecked, as are films of Sb, Bi and compounds.", "properties": {"work of adhesion": {"bar": "missed, with an error in a change of 1.30 J/m² where at most 0.45 was allowed, on 4 independent changes where 8 were needed", "least_change_taken_as_resolved": "1.5 J/m²"}}}, "warnings": ["This face's ending names its highest atoms, or an ionic crystal's highest cation, which needn't make up its whole outer plane."], "work_of_adhesion_J_per_m2": 0.94, "work_to_part_J_per_m2": 1.18, "work_to_part_before_sides_relax_J_per_m2": 1.48, "work_to_part_by_PET_MAD_J_per_m2": 1.51, "given_back_as_sides_relax_J_per_m2": {"film": 0.13, "ceramic": 0.17}, "contact_angle_degrees": 0, "metal_surface_energy_J_per_m2": 0.47, "ceramic_surface_energy_mean_of_both_faces_J_per_m2": 3.21, "first_layer_above_highest_ceramic_atom_angstrom": 2.52, "first_layer_to_nearest_ceramic_atom": {"Tl–Ti": {"least_angstrom": 4.16, "mean_angstrom": 4.83, "film_atoms": 7, "film_atoms_near_the_least": 1, "near_means_within_angstrom": 0.35}, "Tl–C": {"least_angstrom": 5.4, "mean_angstrom": 5.91, "film_atoms": 7, "film_atoms_near_the_least": 1, "near_means_within_angstrom": 0.35}, "Tl–Si": {"least_angstrom": 2.93, "mean_angstrom": 2.99, "film_atoms": 7, "film_atoms_near_the_least": 7, "near_means_within_angstrom": 0.35}}, "in_the_top_angstrom_of_a_cell_of_the_bare_face": "1 Si", "area_angstrom2": 73.1, "film_principal_strains": [-0.005, -0.005], "angle_as_laid_between_film_shortest_in_plane_bond_and_face_shortest_repeat_degrees": 19.1, "k_mesh": [3, 3, 1], "crystals": ["Ti₃SiC₂ is indexed in P63/mmc, with a = 3.062 Å, c = 17.650 Å, as DFT relaxed it. It started from the Crystallography Open Database's entry 9009647, which PET-MAD relaxed first."], "structure_relaxed_by_PET_MAD": {"cell_angstrom": [[-4.592, 7.954, 0.0], [-9.185, 0.0, 0.0], [0.0, 0.0, 37.989]], "elements": ["Ti", "Ti", "Ti", "Ti", "Ti", "Ti", "Ti", "Ti", "Ti", "C", "C", "C", "C", "C", "C", "C", "C", "C", "Ti", "Ti", "Ti", "Ti", "Ti", "Ti", "Ti", "Ti", "Ti", "C", "C", "C", "C", "C", "C", "C", "C", "C", "Ti", "Ti", "Ti", "Ti", "Ti", "Ti", "Ti", "Ti", "Ti", "Si", "Si", "Si", "Si", "Si", "Si", "Si", "Si", "Si", "Ti", "Ti", "Ti", "Ti", "Ti", "Ti", "Ti", "Ti", "Ti", "C", "C", "C", "C", "C", "C", "C", "C", "C", "Ti", "Ti", "Ti", "Ti", "Ti", "Ti", "Ti", "Ti", "Ti", "C", "C", "C", "C", "C", "C", "C", "C", "C", "Ti", "Ti", "Ti", "Ti", "Ti", "Ti", "Ti", "Ti", "Ti", "Si", "Si", "Si", "Si", "Si", "Si", "Si", "Si", "Si", "Tl", "Tl", "Tl", "Tl", "Tl", "Tl", "Tl", "Tl", "Tl", "Tl", "Tl", "Tl", "Tl", "Tl", "Tl", "Tl", "Tl", "Tl", "Tl", "Tl", "Tl", "Tl", "Tl", "Tl", "Tl", "Tl", "Tl", "Tl"], "positions_angstrom": [[-3.06, 1.769, 5.5], [-6.122, 1.769, 5.5], [-9.184, 1.769, 5.5], [-4.591, 4.42, 5.5], [-7.653, 4.42, 5.5], [-10.714, 4.42, 5.5], [-6.122, 7.071, 5.5], [-9.183, 7.071, 5.5], [-12.245, 7.071, 5.5], [-1.53, 0.885, 6.531], [-4.591, 0.885, 6.531], [-7.653, 0.885, 6.531], [-3.061, 3.536, 6.531], [-6.122, 3.536, 6.531], [-9.184, 3.536, 6.531], [-4.591, 6.188, 6.531], [-7.653, 6.188, 6.531], [-10.714, 6.188, 6.531], [-9.184, 0.001, 7.865], [-3.061, 0.001, 7.865], [-6.122, 0.001, 7.865], [-10.715, 2.652, 7.865], [-4.592, 2.652, 7.865], [-7.653, 2.652, 7.865], [-12.245, 5.303, 7.865], [-6.122, 5.303, 7.865], [-9.184, 5.303, 7.865], [-3.061, 1.768, 9.128], [-6.123, 1.768, 9.128], [-9.184, 1.768, 9.128], [-4.592, 4.42, 9.128], [-7.653, 4.42, 9.128], [-10.715, 4.42, 9.128], [-6.123, 7.071, 9.128], [-9.184, 7.071, 9.128], [-12.246, 7.071, 9.128], [-1.531, 0.884, 10.231], [-4.592, 0.884, 10.231], [-7.654, 0.884, 10.231], [-3.061, 3.536, 10.231], [-6.123, 3.536, 10.231], [-9.184, 3.536, 10.231], [-4.592, 6.187, 10.231], [-7.654, 6.187, 10.231], [-10.715, 6.187, 10.231], [0.0, 0.0, 12.272], [-3.062, 0.0, 12.272], [-6.123, 0.0, 12.272], [-1.531, 2.651, 12.272], [-4.592, 2.651, 12.272], [-7.654, 2.651, 12.272], [-3.062, 5.303, 12.272], [-6.123, 5.303, 12.272], [-9.185, 5.303, 12.272], [-1.528, 0.884, 14.302], [-4.593, 0.885, 14.31], [-7.647, 0.884, 14.311], [-3.06, 3.538, 14.301], [-6.119, 3.533, 14.305], [-9.177, 3.535, 14.302], [-4.587, 6.191, 14.305], [-7.652, 6.19, 14.306], [-10.711, 6.194, 14.305], [-3.06, 1.768, 15.409], [-6.119, 1.762, 15.425], [-9.179, 1.764, 15.411], [-4.585, 4.417, 15.409], [-7.65, 4.412, 15.41], [-10.71, 4.42, 15.402], [-6.12, 7.075, 15.414], [-9.188, 7.074, 15.421], [-12.237, 7.075, 15.421], [-9.17, 0.007, 16.714], [-3.077, 0.014, 16.709], [-6.123, 0.008, 16.759], [-10.71, 2.658, 16.694], [-4.592, 2.645, 16.709], [-7.653, 2.631, 16.719], [-12.223, 5.311, 16.703], [-6.119, 5.3, 16.678], [-9.187, 5.305, 16.701], [-1.55, 0.892, 17.977], [-4.615, 0.9, 18.085], [-7.648, 0.866, 18.106], [-3.037, 3.554, 17.982], [-6.118, 3.513, 17.986], [-9.174, 3.514, 17.983], [-4.575, 6.195, 17.969], [-7.658, 6.193, 17.967], [-10.694, 6.19, 18.011], [-3.062, 1.822, 19.093], [-6.138, 1.828, 19.164], [-9.238, 1.736, 19.117], [-4.59, 4.446, 19.047], [-7.63, 4.437, 19.052], [-10.654, 4.421, 19.119], [-6.125, 7.06, 19.045], [-9.147, 7.057, 19.137], [-12.247, 7.005, 19.158], [-0.231, -0.525, 21.285], [-2.485, 0.426, 21.229], [-6.076, -1.236, 21.326], [-1.603, 2.697, 21.178], [-4.942, 3.201, 21.28], [-8.4, 2.993, 21.225], [-2.994, 4.722, 21.204], [-6.111, 5.366, 21.145], [-8.588, 5.398, 21.258], [-15.192, 5.042, 24.064], [-17.761, 7.427, 23.644], [-21.14, 6.261, 23.917], [-20.386, 9.553, 23.111], [-14.455, 8.563, 23.959], [-23.007, 11.926, 24.006], [-17.081, 10.849, 23.817], [-13.056, 4.722, 26.959], [-15.693, 7.001, 26.908], [-18.931, 5.896, 26.901], [-18.339, 9.276, 26.804], [-21.579, 8.135, 26.906], [-20.951, 11.472, 26.898], [-15.064, 10.403, 27.001], [-15.05, 5.108, 29.731], [-17.674, 7.38, 29.731], [-20.954, 6.244, 29.731], [-20.298, 9.653, 29.731], [-14.394, 8.517, 29.731], [-22.922, 11.926, 29.731], [-17.018, 10.789, 29.731], [-13.082, 4.729, 32.489], [-15.706, 7.002, 32.489], [-18.986, 5.865, 32.489], [-18.33, 9.274, 32.489], [-21.61, 8.138, 32.489], [-20.954, 11.547, 32.489], [-15.05, 10.41, 32.489]]}, "structure_relaxed_by_DFT": {"cell_angstrom": [[-4.592, 7.954, 0.0], [-9.185, 0.0, 0.0], [0.0, 0.0, 37.989]], "elements": ["Ti", "Ti", "Ti", "Ti", "Ti", "Ti", "Ti", "Ti", "Ti", "C", "C", "C", "C", "C", "C", "C", "C", "C", "Ti", "Ti", "Ti", "Ti", "Ti", "Ti", "Ti", "Ti", "Ti", "C", "C", "C", "C", "C", "C", "C", "C", "C", "Ti", "Ti", "Ti", "Ti", "Ti", "Ti", "Ti", "Ti", "Ti", "Si", "Si", "Si", "Si", "Si", "Si", "Si", "Si", "Si", "Ti", "Ti", "Ti", "Ti", "Ti", "Ti", "Ti", "Ti", "Ti", "C", "C", "C", "C", "C", "C", "C", "C", "C", "Ti", "Ti", "Ti", "Ti", "Ti", "Ti", "Ti", "Ti", "Ti", "C", "C", "C", "C", "C", "C", "C", "C", "C", "Ti", "Ti", "Ti", "Ti", "Ti", "Ti", "Ti", "Ti", "Ti", "Si", "Si", "Si", "Si", "Si", "Si", "Si", "Si", "Si", "Tl", "Tl", "Tl", "Tl", "Tl", "Tl", "Tl", "Tl", "Tl", "Tl", "Tl", "Tl", "Tl", "Tl", "Tl", "Tl", "Tl", "Tl", "Tl", "Tl", "Tl", "Tl", "Tl", "Tl", "Tl", "Tl", "Tl", "Tl"], "positions_angstrom": [[-3.06, 1.769, 5.5], [-6.122, 1.769, 5.5], [-9.184, 1.769, 5.5], [-4.591, 4.42, 5.5], [-7.653, 4.42, 5.5], [-10.714, 4.42, 5.5], [-6.122, 7.071, 5.5], [-9.183, 7.071, 5.5], [-12.245, 7.071, 5.5], [-1.53, 0.885, 6.531], [-4.591, 0.885, 6.531], [-7.653, 0.885, 6.531], [-3.061, 3.536, 6.531], [-6.122, 3.536, 6.531], [-9.184, 3.536, 6.531], [-4.591, 6.188, 6.531], [-7.653, 6.188, 6.531], [-10.714, 6.188, 6.531], [-9.184, 0.001, 7.865], [-3.061, 0.001, 7.865], [-6.122, 0.001, 7.865], [-10.715, 2.652, 7.865], [-4.592, 2.652, 7.865], [-7.653, 2.652, 7.865], [-12.245, 5.303, 7.865], [-6.122, 5.303, 7.865], [-9.184, 5.303, 7.865], [-3.061, 1.768, 9.128], [-6.123, 1.768, 9.128], [-9.184, 1.768, 9.128], [-4.592, 4.42, 9.128], [-7.653, 4.42, 9.128], [-10.715, 4.42, 9.128], [-6.123, 7.071, 9.128], [-9.184, 7.071, 9.128], [-12.246, 7.071, 9.128], [-1.531, 0.884, 10.231], [-4.592, 0.884, 10.231], [-7.654, 0.884, 10.231], [-3.061, 3.536, 10.231], [-6.123, 3.536, 10.231], [-9.184, 3.536, 10.231], [-4.592, 6.187, 10.231], [-7.654, 6.187, 10.231], [-10.715, 6.187, 10.231], [0.0, 0.0, 12.272], [-3.062, 0.0, 12.272], [-6.123, 0.0, 12.272], [-1.531, 2.651, 12.272], [-4.592, 2.651, 12.272], [-7.654, 2.651, 12.272], [-3.062, 5.303, 12.272], [-6.123, 5.303, 12.272], [-9.185, 5.303, 12.272], [-1.533, 0.883, 14.316], [-4.599, 0.882, 14.319], [-7.653, 0.882, 14.319], [-3.063, 3.534, 14.312], [-6.126, 3.529, 14.314], [-9.185, 3.532, 14.311], [-4.592, 6.188, 14.316], [-7.658, 6.187, 14.314], [-10.717, 6.192, 14.314], [-3.066, 1.768, 15.423], [-6.125, 1.764, 15.436], [-9.184, 1.766, 15.425], [-4.593, 4.417, 15.418], [-7.656, 4.415, 15.42], [-10.716, 4.42, 15.415], [-6.126, 7.073, 15.42], [-9.191, 7.073, 15.429], [-12.246, 7.074, 15.43], [-9.183, -0.0, 16.699], [-3.076, 0.006, 16.691], [-6.128, 0.003, 16.727], [-10.717, 2.654, 16.691], [-4.596, 2.651, 16.7], [-7.658, 2.636, 16.703], [-12.236, 5.308, 16.69], [-6.124, 5.299, 16.668], [-9.186, 5.302, 16.687], [-1.553, 0.89, 17.966], [-4.614, 0.893, 18.058], [-7.656, 0.874, 18.066], [-3.049, 3.55, 17.969], [-6.122, 3.51, 17.99], [-9.182, 3.521, 17.974], [-4.59, 6.196, 17.953], [-7.663, 6.187, 17.954], [-10.706, 6.191, 17.99], [-3.059, 1.806, 19.072], [-6.136, 1.796, 19.149], [-9.234, 1.752, 19.089], [-4.598, 4.451, 19.039], [-7.635, 4.433, 19.041], [-10.683, 4.42, 19.078], [-6.132, 7.053, 19.027], [-9.163, 7.048, 19.1], [-12.262, 7.021, 19.12], [-0.186, -0.499, 21.227], [-2.478, 0.437, 21.212], [-6.077, -1.079, 21.266], [-1.568, 2.726, 21.14], [-4.941, 3.145, 21.235], [-8.317, 2.949, 21.206], [-2.98, 4.777, 21.192], [-6.104, 5.361, 21.137], [-8.612, 5.405, 21.232], [-15.152, 5.104, 24.069], [-17.729, 7.38, 23.602], [-21.036, 6.214, 23.891], [-20.319, 9.629, 23.292], [-14.385, 8.483, 23.939], [-22.922, 11.883, 23.941], [-17.004, 10.851, 23.789], [-13.066, 4.725, 26.822], [-15.705, 7.03, 26.76], [-18.891, 5.871, 26.74], [-18.354, 9.278, 26.61], [-21.589, 8.077, 26.78], [-20.953, 11.427, 26.739], [-15.069, 10.429, 26.857], [-15.05, 5.109, 29.467], [-17.674, 7.381, 29.467], [-20.954, 6.245, 29.467], [-20.298, 9.654, 29.467], [-14.394, 8.518, 29.467], [-22.922, 11.926, 29.467], [-17.018, 10.79, 29.467], [-13.082, 4.73, 32.225], [-15.706, 7.002, 32.225], [-18.986, 5.866, 32.225], [-18.33, 9.275, 32.225], [-21.61, 8.139, 32.225], [-20.954, 11.548, 32.225], [-15.05, 10.411, 32.225]]}, "work_of_adhesion_is_capped": "The calculated work to part is larger than the metal's own work of cohesion, so the work of adhesion is the latter. The work to part is the interface's, and a margin of under about 0.1 J/m² doesn't settle which would break first.", "run_times": ["search of a film's placings with PET-MAD (136 atoms): 189 s on 16 vCPUs (AMD EPYC).", "r²SCAN+rVV10 relaxation of a slab, 5 runs (28 to 136 atoms): 37 to 851 s each on 16 vCPUs (AMD EPYC, Intel Xeon)."]}